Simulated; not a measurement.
{"formula": "C11H13NO4", "space_group": "P-1", "property": "band gap", "method": {"name": "HSE06, without phonons or spin–orbit coupling, but for the values that name the coupling", "program": "dft", "known_error": ""}, "notes": ["HSE06's band edges were sought on its k-mesh, at points where the ground state's bands lie at or near their edges, and where its own levels pointed to a narrower gap. So a place that symmetry doesn't fix is usually taken from those bands, and is only rough.", "Coordinates of k are in the reciprocal axes of the conventional cell."], "caution": "The crystal's structure or ground state is in some doubt; see the notes after the results.", "structure": {"cell": {"a": 6.946, "b": 8.729, "c": 9.687, "alpha": 69.33, "beta": 98.95, "gamma": 72.05}, "sites": [["C", "2i", 0.1785, 0.4629, 0.3283], ["C", "2i", 0.1995, 0.27, 0.0392], ["C", "2i", 0.2298, 0.1885, 0.5232], ["C", "2i", 0.2528, 1.0032, 0.5624], ["C", "2i", 0.2751, 0.977, 0.0664], ["C", "2i", 0.2532, 0.9422, 0.4472], ["C", "2i", 0.2965, 0.86, 0.9805], ["C", "2i", 0.2739, 0.8852, 0.714], ["C", "2i", 0.2745, 0.7697, 0.4777], ["C", "2i", 0.2998, 0.7096, 0.7446], ["C", "2i", 0.299, 0.6534, 0.6274], ["H", "2i", 0.024, 0.5396, 0.332], ["H", "2i", 0.0471, 0.2851, 0.0631], ["H", "2i", 0.1933, 0.5094, 0.2122], ["H", "2i", 0.1374, 0.9787, 0.1099], ["H", "2i", 0.1894, 0.3976, 0.9573], ["H", "2i", 0.3028, 0.4702, 0.4059], ["H", "2i", 0.2427, 0.0806, 0.7882], ["H", "2i", 0.2352, 1.0343, 0.3321], ["H", "2i", 0.3225, 0.2246, 0.1468], ["H", "2i", 0.2741, 0.7266, 0.3857], ["H", "2i", 0.3234, 0.6182, 0.8612], ["H", "2i", 0.4167, 0.9115, 0.167], ["H", "2i", 0.3195, 0.5166, 0.6544], ["O", "2i", 0.2067, 0.2796, 0.3743], ["O", "2i", 0.2322, 0.2557, 0.6149], ["O", "2i", 0.2501, 0.1501, 0.9697], ["O", "2i", 0.3332, 0.7019, 0.0502], ["N", "2i", 0.2662, 0.9491, 0.8268]], "relaxed_in": "r²SCAN+rVV10", "starting_structure": "a measured one from the Crystallography Open Database"}, "values": {"band_gap_eV": 3.89, "gap_type": "indirect", "valence_top_at": "zone-boundary point k = (0, 0.5, 0)", "conduction_bottom_at": "zone-boundary point k = (0.5, 0.5, 0)", "least_direct_gap_eV": 4.03, "least_direct_gap_at": "near k = (0.43, 0.53, −0.33)", "band_gap_with_spin_orbit_eV": 3.89}, "ground_state": {"method": "r²SCAN+rVV10", "program": "dft", "energy_above_hull_meV_per_atom": 201, "band_gap_eV": 3.14, "magnetic_order": "none"}, "notes_on_the_results": {"notes": ["Spin–orbit coupling doesn't change the gap in r²SCAN on this structure, and so is taken not to change HSE06's.", "The remaining notes are on the crystal's structure and ground state.", "The crystal's relaxation moved far from the starting structure.", "Its volume ends 10% smaller than in the measured structure from which it began. The calculation leaves out thermal and zero-point expansion."]}, "run_times": {"this_property": ["HSE06 single point with band energies (58 atoms, 12 k-points, bands at 7 k-points): 29 s on 16 vCPUs (AMD EPYC).", "r²SCAN single point, 2 runs (58 atoms): 5 s (24 k-points) and 18 s (80 k-points) on 16 vCPUs (AMD EPYC).", "r²SCAN single point with band energies, 3 runs (58 atoms, 24 k-points): from 10 s (bands at 15 k-points) to 24 s (bands at 106 k-points) on 16 vCPUs (AMD EPYC), summing to 46 s.", "r²SCAN+SOC single point with band energies (58 atoms, 24 k-points, with a search for the band edges over many further k-points): 22 s on 16 vCPUs (AMD EPYC).", "Together these used 32 vCPU-minutes.", "Of these, the runs added for a study of the band edges with spin–orbit coupling (methods run: r²SCAN, r²SCAN+SOC) used 24 vCPU-minutes.", "A calculation may also rest on runs that weren't added for it."]}}